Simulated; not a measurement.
{"formula": "MnPS3", "space_group": "C2/m", "property": "surface energy and band edges", "of": {"face": "(0 1 1)", "termination": "half a plane of S, with half a plane of S at 0.91 Å, MnP at 1.35 Å, half a plane of S at 1.79 Å and 2 S at 2.75 Å beneath it as cut"}, "method": {"name": "r²SCAN+rVV10 on a slab, with HSE06 for the band edges that are marked so", "program": "dft", "known_error": "Magnets with a gap are untested, and on ten faces of other crystals ionisation energies were on average 0.8 eV too low in r²SCAN and 0.4 eV off in HSE06, and up to 1.7 and 1.1 too low."}, "notes": ["The slab was started in the crystal's magnetic order, and no other was tried at the face.", "Layers, chains or molecules can stay where the learned potential left them, with forces under the limit, so the outer atoms' moves are unsure.", "The moments are sizes, for each element's outermost atoms, however deep those lie. Each is within a sphere whose radius is about 0.4 of its atom's shortest bond, so a change in that bond at the face changes the value by that alone.", "The cut isn't flat, but goes round some atoms.", "The cut breaks 5.4 Mn–S (2.60 Å) bonds per nm², for the two new faces together.", "The slab's atoms weren't shaken in DFT, so any distortion that orders the orbitals at the face may have been missed. In our tests with a U on six faces whose ions have a choice of orbitals, shaking lowered two surface energies, by 12 and 23%.", "The slab is bare and stoichiometric. A learned potential (PET-OMat) chose its cut and starting positions, from which r²SCAN+rVV10 relaxed it, with its middle held. A reconstruction may have been missed.", "The remaining notes are on the crystal's structure and ground state.", "Without a U, the gap in r²SCAN+rVV10 of a compound with moments on an open d shell can be several times too narrow.", "r²SCAN+rVV10 can choose the wrong magnetic order, or give one to a crystal that really has none."], "structure": {"cell": {"a": 6.03, "b": 10.45, "c": 6.781, "beta": 107.02}, "sites": [["Mn", "4g", 0, 0.1673, 0], ["P", "4i", 0.4438, 0, 0.8305], ["S", "4i", 0.2558, 0, 0.248], ["S", "8j", 0.2449, 0.3373, 0.2497]], "relaxed_in": "r²SCAN+rVV10", "starting_structure": "a calculated one from the Materials Project", "slab": {"atoms": 60, "thickness_A": 16.5, "surface_cell": {"a": 6.03, "b": 12.46, "gamma": 99.2}}}, "values": {"surface_energy_J_per_m2": 0.36, "ionisation_energy_eV": 5.89, "electron_affinity_eV": 4.01, "ionisation_energy_hse06_eV": 6.48, "electron_affinity_hse06_eV": 3.54, "gap_at_face_eV": 1.88, "tensile_surface_stress_averaged_over_directions_N_per_m": 0.2, "outer_atoms_move_out_from_slab_middle_A": {"S": -0.03}, "moment_within_spheres_of_topmost_atoms_μB": {"Mn": 4.23}, "their_moment_within_spheres_in_the_crystal_μB": {"Mn": 4.33}}, "ground_state": {"method": "r²SCAN+rVV10", "program": "dft", "energy_above_hull_meV_per_atom": 0, "magnetic_order": "antiferromagnetic"}, "run_times": {"this_property": ["The learned potential PET-OMat, first guess at the structure, which DFT may not use (10 atoms): 9 s on 4 vCPUs (Intel Xeon).", "The learned potential PET-OMat, screening and relaxations of candidate slabs, 3 runs (at most 96 atoms): from 99 s (1 face) to 3.5 min (15 faces) on 16 vCPUs (AMD EPYC), summing to 6.8 min.", "r²SCAN+rVV10 relaxation in a fixed cell, 6 runs (spin-polarised, cell with vacuum): from 18 s (20 atoms, 9 k-points, 4 steps) to 72 s (60 atoms, 6 k-points, 4 steps) on 16 vCPUs (AMD EPYC), summing to 4.7 min.", "r²SCAN+rVV10 single point, 8 runs (spin-polarised, cell with vacuum): from 14 s (20 atoms, 16 k-points) to 60 s (60 atoms, 8 k-points) on 16 vCPUs (AMD EPYC), summing to 4.3 min.", "r²SCAN+rVV10 single point, 4 runs (spin-polarised): from 18 s (10 atoms, 4×4×4 k-mesh) to 24 s (10 atoms, 64 k-points) on 4 vCPUs (AMD EPYC), summing to 87 s.", "r²SCAN+rVV10 single point with band energies, 3 runs (spin-polarised, cell with vacuum): from 52 s (30 atoms, 16 k-points, bands at 13 k-points) to 3.3 min (60 atoms, 8 k-points, bands at 17 k-points) on 16 vCPUs (AMD EPYC), summing to 6.7 min.", "r²SCAN+rVV10 single point with band energies (10 atoms, 36 k-points, bands at 1 k-point, spin-polarised): 12 s on 4 vCPUs (AMD EPYC).", "HSE06 single point with band energies (10 atoms, 36 k-points, bands at 3 k-points, spin-polarised): 35 s on 16 vCPUs (AMD EPYC).", "HSE06 single point, 3 runs (spin-polarised, cell with vacuum): from 2.7 min (20 atoms, 4 k-points) to 31 min (40 atoms, 4 k-points) on 16 vCPUs (AMD EPYC), summing to 42 min.", "Together these used 17 vCPU-hours.", "These runs were for 3 cuts of its faces together."]}}